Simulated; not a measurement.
{"formula": "HgCdTe2", "space_group": "P3m1", "property": "point defect", "of": {"defect": "Hg vacancy"}, "method": {"name": "HSE06 supercell at one k-point, with the atoms held where r²SCAN+rVV10 left them after a search in PBEsol, and corrected for its size", "program": "VASP 6.6.1, with our DFT code for the band gap and the permittivities, and pydefect 0.10.1 for the correction", "known_error": "This sort of defect wasn't checked systematically, but donors' levels deeper than 0.1 eV were 0.3 eV from measured ones on average, and anion vacancies' 0.5 eV."}, "notes": ["Only the nearest neighbours are listed, so longer bonds may be left out.", "The remaining notes are on the crystal's structure and ground state.", "With spin–orbit coupling a gap in r²SCAN+rVV10 is usually too narrow, so it needn't be nearer the real one than the gap without."], "caution": "Some of these results are doubtful; see the notes after them.", "structure": {"cell": {"a": 4.606, "c": 7.556}, "sites": [["Hg", "1a", 0, 0, 0], ["Cd", "1b", "1/3", "2/3", 0.4985], ["Te", "1a", 0, 0, 0.3747], ["Te", "1b", "1/3", "2/3", 0.8731]], "relaxed_in": "r²SCAN+rVV10", "starting_structure": "a calculated one from the Open Quantum Materials Database"}, "values": {"host_band_gap_eV": 0.61, "stable_charges": [2, 0, -2], "further_charges_may_be_stable": true, "transition_levels": [{"charges": "+2/0", "above_valence_band_eV": 0.03, "below_conduction_band_eV": 0.59}, {"charges": "0/-2", "above_valence_band_eV": 0.4, "below_conduction_band_eV": 0.21}]}, "ground_state": {"method": "r²SCAN+rVV10", "program": "our DFT code", "energy_above_hull_meV_per_atom": 9, "magnetic_order": "none"}, "notes_on_the_results": {"notes": ["Charges from +4 to −2 were calculated, in a supercell of 48 atoms whose images lie 11.9 Å apart. There, at one mean-value k-point, away from Γ, VASP relaxed 33 defect structures with PBEsol, and then, with r²SCAN+rVV10, the best at each charge that the defect held. A relaxation stops, often at its first step in the second functional, once it is predicted to gain under 4 meV more in the first or 8 meV in the second, and that gain is counted. One that runs out of steps may have up to 50 meV left. The size correction (after Kumagai and Oba) uses a static permittivity of 14.0 to 14.4 by axis, from our DFT code's perturbation theory with r²SCAN. That functional gives this crystal a direct gap of only 0.24 eV, so the permittivity is a rough one, from a coarse k-mesh that avoids the points of high symmetry.", "VASP then ran HSE06 on three of the defect's structures and on the perfect cell, with the atoms held. Those are the states that were stable in r²SCAN or might become so, and the hybrid hasn't tested any other charge. The valence-band top is the perfect cell's highest level, moved by r²SCAN's step from its k-point to the true top, and the gap of 0.6 eV is HSE06's by our DFT code. Spin–orbit coupling is left out, and may narrow that gap by up to a few tenths of an eV.", "As the Fermi level rises through the gap, the defect's charge goes from +2 to 0, then −2. (+2/0) lies 0.03 eV above the valence-band top and 0.59 eV below the conduction-band bottom. It takes more than one electron at once, and there the charge +1 lies at most 0.03 eV higher (which is what a free hole adds to the charge of 0), so the size of any negative U isn't known. (0/−2) lies 0.40 eV above the valence-band top and 0.21 eV below the conduction-band bottom. It takes more than one electron at once (negative U), and there the charge −1 lies 0.23 eV higher by a hydrogen-like estimate.", "Counting from the valence-band top, the study from r²SCAN+rVV10's energies, in the same gap, has (0/−2) at 0.27 eV.", "At a charge of −2, its 4 nearest Te (at first 2.83 Å away) move about 0.3 Å inwards. At a charge of 0, its 4 nearest Te (at first 2.83 Å away) move by 0.3 to 0.7 Å inwards, and two Te have formed a bond of 2.82 Å. At a charge of +2, one Te atom nearby moves 1.7 Å towards the site, and then has 2 Te at 2.80 Å and 1 Cd at 3.02 Å.", "At a charge of 0 or above, the vacancy's holes can bond the anions around it in many ways. So further starting structures brought those anions together, or moved one towards the empty site. The most promising new structures, if any, were also relaxed in r²SCAN+rVV10, and count where it finds them clearly lower. A still lower one isn't ruled out. That near the valence-band top, and at so high a charge, (+2/0) may not lie in the gap at all, given the error of the correction for the cell's size. That near the conduction-band bottom, and at so high a charge, (0/−2) may not lie in the gap at all, given the error of the correction for the cell's size.", "Another form of this crystal is 5 meV per atom lower, so this one may be unstable to a distortion that this supercell can't hold.", "The remaining notes are on the crystal's structure and ground state.", "In r²SCAN+rVV10, a gap as narrow as this crystal's is often half the real one, or less."]}, "run_times": {"this_property": ["Our DFT code, r²SCAN single point, 2 runs (4 atoms): 4 s (75 k-points) and 8 s (320 k-points) on 4 vCPUs (AMD EPYC).", "Our DFT code, r²SCAN single point with band energies, 4 runs (4 atoms, 196 k-points): from 7 s (bands at 7 k-points) to 11 s (bands at 117 k-points) on 4 vCPUs (AMD EPYC), summing to 35 s.", "Our DFT code, HSE06 single point (4 atoms, 144 k-points): 26 s on 16 vCPUs (AMD EPYC).", "Our DFT code, HSE06 single point with band energies (4 atoms, 144 k-points, bands at 4 k-points): 45 s on 16 vCPUs (AMD EPYC).", "Our DFT code, r²SCAN DFPT permittivity and Born charges with their ground state (4 atoms, 75 k-points): 2.5 min on 4 vCPUs (AMD EPYC).", "Our DFT code, r²SCAN DFPT Γ-point phonons with their ground state (4 atoms, 75 k-points): 6.7 min on 4 vCPUs (AMD EPYC).", "pydefect, finite-size charge corrections, 30 runs: 2 to 3 s each on 4 vCPUs, summing to 64 s.", "Its runs, timed or not, include those on the perfect crystal, and the semilocal search for the defect's structures."]}}